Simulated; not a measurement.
{"formula": "C16H8F6O2", "space_group": "P2_1/c", "property": "Bader charges", "method": {"name": "r²SCAN+rVV10, with Bader's analysis of the density", "program": "our DFT code", "known_error": "In our tests on over 100 crystals, our DFT code's and VASP's mean charges of an element differed by 0.01 e in the median, and by about 0.3 e at most, in perchlorates, where our DFT code's match a calculation with all the electrons."}, "notes": ["Sites are numbered by element in the order of the structure's list, and are given only where an element's atoms differ by 0.05 e or more.", "A Bader charge is not an oxidation state: in a salt it's usually smaller, and in an alloy it also counts how the atoms share the space.", "Our own script averages the atoms' charges, and gives any maximum of the density on a bond between two like atoms of a non-metal or metalloid to those atoms.", "The remaining notes are on the crystal's structure and ground state.", "In a crystal of molecules, the gap in r²SCAN+rVV10 was typically 35 to 45% narrower than by G₀W₀ in our tests."], "structure": {"cell": {"a": 13.538, "b": 4.847, "c": 10.651, "beta": 112.31}, "sites": [["C", "4e", 0.0368, 0.0803, 0.0238], ["C", "4e", 0.114, 0.0408, 0.6801], ["C", "4e", 0.1199, 0.2284, 0.5823], ["C", "4e", 0.1949, 0.6505, 0.2395], ["C", "4e", 0.2082, 0.215, 0.5444], ["C", "4e", 0.2813, 0.662, 0.2004], ["C", "4e", 0.2872, 0.0199, 0.6019], ["C", "4e", 0.3814, 0.0071, 0.561], ["H", "4e", 0.0175, 0.6145, 0.2568], ["H", "4e", 0.1887, 0.7068, 0.8148], ["H", "4e", 0.2136, 0.1423, 0.9692], ["H", "4e", 0.3438, 0.6877, 0.746], ["O", "4e", 0.0268, 0.0564, 0.7129], ["F", "4e", 0.3621, 0.1343, 0.4413], ["F", "4e", 0.4091, 0.7449, 0.5478], ["F", "4e", 0.4684, 0.1293, 0.6529]], "relaxed_in": "r²SCAN+rVV10", "starting_structure": "a measured one from the Crystallography Open Database"}, "values": {"mean_charges_e": {"C": 0.29, "H": 0.23, "O": -1.23, "F": -0.67}, "charges_of_unlike_sites_e": {"C1": -0.19, "C2": 0.54, "C3": 0.12, "C4": 0.0, "C5": 0.0, "C6": 0.0, "C7": 0.0, "C8": 1.84, "H1": 0.65, "H2": 0.07, "H3": 0.09, "H4": 0.11}, "mean_basin_volumes_Å3": {"C": 9.5, "H": 5.1, "O": 15.2, "F": 15.3}}, "ground_state": {"method": "r²SCAN+rVV10", "program": "our DFT code", "energy_above_hull_meV_per_atom": 293, "magnetic_order": "none"}, "notes_on_the_results": {"notes": ["The basins leave out 2% of the cell, where the density is under 0.001 electrons per bohr³.", "The remaining notes are on the crystal's structure and ground state.", "Its volume ends 5% smaller than in the measured structure from which it began. The calculation leaves out thermal and zero-point expansion."]}, "run_times": {"this_property": ["Our DFT code, r²SCAN+rVV10 single point with Bader charges (64 atoms, 60 k-points): 69 s on 16 vCPUs (Intel Xeon)."]}}